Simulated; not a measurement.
{"formula": "EuSe", "space_group": "Fm-3m", "property": "relaxed structure and ground state", "method": {"name": "PBE0", "program": "our DFT code", "in_general": "The crystal is relaxed with density functional theory in our DFT code, a plane-wave PAW code, using PBE0, a hybrid functional with a quarter of exact exchange, with spin. DFT starts from a learned potential's guess (PET-MAD or PET-OMat) where that lies near the starting structure, and from the starting structure too where the guess goes far. A few collinear magnetic orders are tried wherever a moment survives, and the relaxation keeps the starting symmetry unless such an order lowers it. All this is at 0 K, for perfectly ordered crystals, without zero-point energy, spin–orbit coupling, a Hubbard U or long-range dispersion forces. Here r²SCAN relaxes each crystal first and searches its magnetic orders. PBE0 then relaxes it again on a coarser k-mesh, and its energy is corrected to the usual mesh by the change that r²SCAN shows between the two. In HSE06, where we tested it, that leaves an error of about 2 meV per atom in an insulator, and up to 20 in a metal. Where both functionals give a crystal no moments and a gap of over 0.15 eV, and r²SCAN shows that the coarser mesh displaces its structure, that is corrected in the same way.", "caveats": ["With divalent europium a hybrid's gap can depend on the code. In HSE06, on the same structures of 18 such crystals, VASP's gap was 6 to about 75% narrower than that of our DFT code, with a median of 13%. The difference was mostly about 0.2 eV, so it matters most in narrow gaps. Our DFT code is probably nearer to HSE06's own result, since its all-electron and PAW gaps agreed within 3% in three such crystals, though no independent code has confirmed that."]}, "notes": ["Eu's 4f electrons are in the valence. Functionals often place such levels poorly, and we haven't tested PBE0 on them."], "caution": "Some of these results are doubtful; see the notes after them.", "structure": {"cell": {"a": 6.213}, "sites": [["Eu", "4a", 0, 0, 0], ["Se", "4b", 0.5, 0.5, 0.5]], "relaxed_in": "PBE0", "starting_structure": "a measured one from the Crystallography Open Database", "before_relaxation": {"space_group": "Fm-3m", "cell": {"a": 6.191}, "sites": [["Eu", "4a", 0, 0, 0], ["Se", "4b", 0.5, 0.5, 0.5]]}}, "values": {"volume_Å3_per_atom": 29.98, "density_g_per_cm3": 6.4, "formation_energy_eV_per_atom": -2.262, "band_gap_eV": 1.62, "least_direct_gap_eV": 1.94, "magnetic_order": "ferromagnetic", "net_spin_moment_μB_per_formula_unit": 7.0, "largest_atomic_spin_moment_μB": 6.92}, "measured": ["Measured at an unlisted temperature: a = 6.191 Å (Wyckoff, Crystal Structures, volume 1, 1963; COD 9008634). The relaxed volume is 1.1% larger."], "notes_on_the_results": {"notes": ["Relaxed EuSe: space group Fm-3m, 2 atoms in the primitive cell, 29.98 Å³ per atom, 6.40 g/cm³", "Neighbours: Eu has 6 Se at 3.11 Å [EuSe₆ octahedron]. Se has 6 Eu at 3.11 Å.", "Formation energy: −2.262 eV per atom, from distorted bcc Eu (space group Cmme, antiferromagnetic in the lowest state that our search found in PBE0) and trigonal Se (space group P3_121).", "Magnetism: ferromagnetic, with a net moment of 7.00 μB per formula unit (μ₀M = 1.361 T). The pairs that Se bridges at over 140° are Eu–Se–Eu at 6.21 Å (180°). The moments within atomic spheres, whose radii are about 0.4 of each atom's shortest bond and so grow with it, are Eu 6.92, Se −0.06 μB. r²SCAN searched the magnetic orders from five collinear starts, and its best with opposed spins was then relaxed in PBE0 too. In PBE0 that lies 1.4 meV per Eu above parallel spins. In r²SCAN itself, the best order with opposed spins lies 20 meV per Eu above parallel spins.", "PBE0 began from r²SCAN's result, and ran on a coarser k-mesh. r²SCAN makes this crystal a metal, unlike PBE0, so it can't correct the energy for that mesh, which may leave it off by a few meV per atom.", "r²SCAN had relaxed the crystal to 28.69 Å³ per atom.", "Band gap (PBE0): 1.62 eV, indirect, from Γ to X. Both edges belong to the majority spin. The least direct gap within one spin is 1.94 eV, at X. On this structure r²SCAN has no gap."]}, "run_times": {"this_calculation": ["Our DFT code, r²SCAN single point, 9 runs (spin-polarised): from 3 s (2 atoms, 6×6×6 k-mesh) to 50 s (8 atoms, 256 k-points, light settings) on 4 vCPUs (Intel Xeon), summing to 2.5 min.", "Our DFT code, r²SCAN single point, 2 runs (spin-polarised): 13 s (4 atoms, 2,048 k-points) and 32 s (8 atoms, 1,024 k-points) on 16 vCPUs (Intel Xeon).", "Our DFT code, r²SCAN relaxation, 3 runs (2 atoms, spin-polarised): from 27 s (12×12×12 k-mesh, 4 steps) to 38 s (15×15×15 k-mesh, 3 steps) on 4 vCPUs (Intel Xeon), summing to 96 s.", "Our DFT code, r²SCAN relaxation (4 atoms, 2,048 k-points, spin-polarised, 4 steps): 49 s on 16 vCPUs (Intel Xeon).", "Our DFT code, r²SCAN+U single point, 10 runs (spin-polarised): from 2 s (2 atoms, 6×6×6 k-mesh, light settings) to 19 s (8 atoms, 64 k-points, light settings) on 4 vCPUs (Intel Xeon), summing to 78 s.", "Our DFT code, PBE0 single point, 5 runs (spin-polarised): from 12 s (2 atoms, 6×6×6 k-mesh) to 3.6 min (4 atoms, 500 k-points) on 16 vCPUs, summing to 9.8 min.", "Our DFT code, PBEsol+U single point, 3 runs (spin-polarised): from 1 s to 3 s (both of those: 2 atoms, 4×4×4 k-mesh) on 4 vCPUs (Intel Xeon), summing to 6 s.", "Our DFT code, PBEsol+U search for the lowest filling of the orbitals (2 atoms, 4×4×4 k-mesh, spin-polarised, light settings): 2 s on 4 vCPUs (Intel Xeon).", "Our DFT code, PBE0 relaxation, 2 runs (spin-polarised, 4 steps): 11 min (4 atoms, 500 k-points) and 19 min (2 atoms, 10×10×10 k-mesh) on 16 vCPUs.", "Our DFT code, r²SCAN single point with band energies, 4 runs (2 atoms, 15×15×15 k-mesh, spin-polarised): from 16 s (bands at 10 k-points) to 21 s (bands at 376 k-points) on 4 vCPUs (Intel Xeon), summing to 75 s.", "Our DFT code, PBE0 single point with band energies (2 atoms, 6×6×6 k-mesh, bands at 3 k-points, spin-polarised): 51 s on 16 vCPUs (Intel Xeon).", "Together these used 12 vCPU-hours."]}}